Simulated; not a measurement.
{"formula": "NaLiPb2Cl6", "space_group": "R3", "property": "orbital make-up of the electronic states", "method": {"name": "r²SCAN+rVV10, with Löwdin's projections of the states", "program": "our DFT code", "known_error": "In our tests on 61 crystals, our DFT code and VASP agreed within 0.05 eV on a centre and 1 point on a share nine times in ten, but another choice of orbitals often changes a share by 10 to 60% of itself, and typically moves a centre by 0.1 eV, or by 0.3 for an early metal's d and 0.7 for a metal's p."}, "notes": ["Our DFT code projects the states on free atoms' orbitals, made orthogonal by Löwdin's method, and our own script averages over energy, so counts and shares are approximate.", "A shell's centre is the mean energy of the middle 80% of its filled states, over all its element's atoms, and its marks are the means around their 10% and 90% points. Its count includes its share of the bonds, so a formally empty shell has one too.", "Energies are from the valence-band top, and states are counted down to −17 eV. A shell may have gaps between its marks, so its centre is a mean and needn't be a level. Weight in a distant band can pull a mark far out, and the centre too.", "The shares of the highest filled and the lowest empty state are means over any states that are degenerate with them. Those within 0.3 eV can differ, since a flatter band nearby can outweigh that state.", "The rest of the states lies in shells that aren't named, such as most elements' outer s, or in no orbital, as between the atoms. Most metals' empty p shells aren't projected on, so their neighbours' counts and shares take in part of that weight.", "These states are calculated without spin–orbit coupling, which would split Pb 6p.", "The remaining notes are on the crystal's structure and ground state.", "Without spin–orbit coupling, the gap in r²SCAN+rVV10 of a halide of Tl or Pb is typically about 10% too narrow.", "With spin–orbit coupling a gap in r²SCAN+rVV10 is usually too narrow, so it needn't be nearer the real one than the gap without."], "values": {"filled_shells": {"Pb 6s": {"electrons_per_atom": 2.0, "centre_eV": -5.8, "lower_mark_eV": -7.3, "upper_mark_eV": -0.3}, "Pb 6p": {"electrons_per_atom": 1.2, "centre_eV": null, "lower_mark_eV": null, "upper_mark_eV": -1.5}, "Cl 3p": {"electrons_per_atom": 5.6, "centre_eV": -1.65, "lower_mark_eV": -2.9, "upper_mark_eV": -0.6}}, "shares_within_0.3_eV_of_the_valence_band_top_percent": {"Cl 3p": 82, "Pb 6s": 16, "Pb 6p": 1, "the rest": 1}, "shares_within_0.3_eV_of_the_conduction_band_bottom_percent": {"Pb 6p": 77, "Cl 3p": 11, "the rest": 12}, "shares_of_the_highest_filled_state_percent": {"Cl 3p": 75, "Pb 6s": 20, "Pb 6p": 4, "the rest": 1}, "shares_of_the_lowest_empty_state_percent": {"Pb 6p": 77, "Cl 3p": 10, "the rest": 13}}, "structure": {"cell": {"a": 7.042, "c": 17.984}, "sites": [["Na", "3a", 0, 0, 0], ["Li", "3a", 0, 0, 0.4989], ["Pb", "3a", 0, 0, 0.2933], ["Pb", "3a", 0, 0, 0.795], ["Cl", "9b", 0.0612, 0.3373, 0.5685], ["Cl", "9b", 0.0694, 0.7083, 0.0722]], "relaxed_in": "r²SCAN+rVV10", "starting_structure": "a calculated one from the Alexandria database"}, "ground_state": {"method": "r²SCAN+rVV10", "program": "our DFT code", "energy_above_hull_meV_per_atom": 44, "magnetic_order": "none"}, "notes_on_the_results": {"notes": ["Part of Pb 6p lies far down, among the s bands, which pull its lower mark down to −13.9 eV, and can pull its centre too, which comes out at −3.97 eV, so neither is given as a value."]}, "run_times": {"this_property": ["Our DFT code, r²SCAN+rVV10 single point with density of states (10 atoms, 5×5×5 k-mesh, 10×10×10 k-mesh for the density of states): 25 s on 16 vCPUs (Intel Xeon)."]}}